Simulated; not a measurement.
{"formula": "PbMnVCl6", "space_group": "P-31c", "property": "band gap", "method": {"name": "HSE06, without phonons or spin–orbit coupling, but for the values that name the coupling", "program": "dft", "known_error": "In our tests on 44 magnetic insulators of 3d metals, HSE06 missed the measured gap, mostly an edge of absorption, by 0.7 eV on average, and was usually too wide."}, "notes": ["HSE06's band edges were sought on its k-mesh, at points where the ground state's bands lie at or near their edges, and where its own levels pointed to a narrower gap. So a place that symmetry doesn't fix is usually taken from those bands, and is only rough.", "Excitations within a partly filled d shell can absorb light far below this gap.", "That is with the moments along c, and is only an estimate, since a magnet's band edges may be other states in the two methods.", "Coordinates of k are in the reciprocal axes of the conventional cell.", "The remaining notes are on the crystal's structure and ground state.", "r²SCAN+U+rVV10 can choose the wrong magnetic order, or give one to a crystal that really has none."], "structure": {"cell": {"a": 6.498, "c": 12.306}, "sites": [["Pb", "2b", 0, 0, 0], ["Mn", "2c", "1/3", "2/3", 0.25], ["V", "2d", "2/3", "1/3", 0.25], ["Cl", "12i", 0.0047, 0.3672, 0.6345]], "relaxed_in": "r²SCAN+U+rVV10 (U = 1.7 eV on Mn and 1 eV on V)", "starting_structure": "a calculated one from the Alexandria database"}, "values": {"band_gap_eV": 3.42, "gap_type": "indirect, but nearly direct", "valence_top_at": "near k = (0.27, 0.27, 0.17)", "conduction_bottom_at": "H", "least_direct_gap_eV": 3.43, "least_direct_gap_at": "H", "band_gap_with_spin_orbit_eV": 2.65, "sizes_of_the_largest_moments_within_atomic_spheres_μB": {"Mn": 4.5, "V": 2.5}}, "ground_state": {"method": "r²SCAN+U+rVV10", "program": "dft", "energy_above_hull_meV_per_atom": 26, "band_gap_eV": 2.67, "band_gap_with_spin_orbit_eV": 1.9, "magnetic_order": "antiferromagnetic"}, "notes_on_the_results": {"notes": ["At their nearest, the two edges' k-points lie 0.21 Å⁻¹ apart.", "The gap with spin–orbit coupling is HSE06's, less the 0.77 eV that the coupling takes from the gap in r²SCAN+U+rVV10 on this structure."]}, "run_times": {"this_property": ["HSE06 single point with band energies (18 atoms, 32 k-points, bands at 3 k-points, spin-polarised): 98 s on 16 vCPUs (AMD EPYC)."]}}